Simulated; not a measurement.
{"formula": "BaAg2Te2", "space_group": "P-1", "property": "Bader charges", "method": {"name": "r²SCAN+rVV10, with Bader's analysis of the density", "program": "our DFT code", "known_error": "In our tests on over 100 crystals, our DFT code's and VASP's mean charges of an element differed by 0.01 e in the median, and by about 0.3 e at most, in perchlorates, where our DFT code's match a calculation with all the electrons."}, "notes": ["Sites are numbered by element in the order of the structure's list, and are given only where an element's atoms differ by 0.05 e or more.", "A Bader charge is not an oxidation state: in a salt it's usually smaller, and in an alloy it also counts how the atoms share the space.", "Our own script averages the atoms' charges, and gives any maximum of the density on a bond between two like atoms of a non-metal or metalloid to those atoms.", "The values leave out spin–orbit coupling.", "The remaining notes are on the crystal's structure and ground state.", "r²SCAN+rVV10 puts Cu's and Ag's filled d levels too high, so such a compound's gap is typically 0.6 to 1.1 eV too narrow, and can close.", "With spin–orbit coupling a gap in r²SCAN+rVV10 is usually too narrow, so it needn't be nearer the real one than the gap without."], "caution": "The crystal's structure or ground state is in some doubt; see the notes after the results.", "structure": {"cell": {"a": 4.771, "b": 7.091, "c": 9.355, "alpha": 83.93, "beta": 77.74, "gamma": 81.77}, "sites": [["Ag", "2i", 0.0798, 0.1527, 0.0719], ["Ag", "2i", 0.3916, 0.3713, 0.2129], ["Ba", "2i", 0.2359, 0.2369, 0.6477], ["Te", "2i", 0.1558, 0.7421, 0.6322], ["Te", "2i", 0.3696, 0.754, 0.089]], "relaxed_in": "r²SCAN+rVV10", "starting_structure": "a calculated one from the Alexandria database"}, "values": {"mean_charges_e": {"Ag": 0.12, "Ba": 1.39, "Te": -0.81}, "charges_of_unlike_sites_e": {"Te1": -0.95, "Te2": -0.68}, "mean_basin_volumes_Å3": {"Ag": 22.7, "Ba": 28.8, "Te": 39.2}}, "ground_state": {"method": "r²SCAN+rVV10", "program": "our DFT code", "energy_above_hull_meV_per_atom": 44, "magnetic_order": "none"}, "notes_on_the_results": {"notes": ["The remaining notes are on the crystal's structure and ground state.", "The crystal lies 44 meV per atom above another structure of this formula, one from the Materials Project in space group Pnma."]}, "run_times": {"this_property": ["Our DFT code, r²SCAN+rVV10 single point with Bader charges (10 atoms, 128 k-points): 17 s on 16 vCPUs (AMD EPYC)."]}}